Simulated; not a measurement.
{"formula": "BaNi2Al3", "space_group": "Cmcm", "property": "electric field gradients and quadrupole couplings", "method": {"name": "r²SCAN", "program": "our DFT code", "known_error": "In our tests on 74 crystals, 83 quadrupole couplings of various elements lay typically 10% from the measured ones, and within 25% four times in five, though small ones can be far off."}, "notes": ["The gradients are for atoms at rest. Vzz is the tensor's principal value of largest size. A coupling is the size of eQVzz/h, for the isotope's tabulated quadrupole moment Q (Stone, IAEA, INDC(NDS)-0833, 2021). A site's number counts its element's sites in the structure's order.", "The gradient at Ni is less sure than the known error says. In our repeats of gradients over 0.3 × 10²¹ V/m² that passed our other checks, our DFT code's and VASP's sizes differed by over a quarter at 17 of 48 sites of Ni and 12 of 44 of Ir, against 4% of all others."], "caution": "Some of these results are doubtful; see the notes after them.", "values": {"sites": {"Ba": {"Vzz_1e21_V_per_m2": -14.5, "asymmetry": 0.54, "isotope": "137Ba", "quadrupole_coupling_size_MHz": 82.7, "highest_NQR_line_MHz": 43.3}, "Ni": {"Vzz_1e21_V_per_m2": -2.05, "asymmetry": 0.67, "isotope": "61Ni", "quadrupole_coupling_size_MHz": 8.04, "highest_NQR_line_MHz": 4.31}, "Al1": {"Vzz_1e21_V_per_m2": -2.32, "asymmetry": 0.87, "Vzz_axis": "along a", "isotope": "27Al", "quadrupole_coupling_size_MHz": 8.21, "highest_NQR_line_MHz": 2.22}, "Al2": {"Vzz_1e21_V_per_m2": 3.02, "asymmetry": 0.76, "Vzz_axis": "at 81° to its shortest bond (to Ni)", "isotope": "27Al", "quadrupole_coupling_size_MHz": 10.7, "highest_NQR_line_MHz": 2.95}}}, "structure": {"cell": {"a": 10.835, "b": 7.718, "c": 5.165}, "sites": [["Ba", "4c", 0, 0.14, 0.25], ["Ni", "8e", 0.3108, 0, 0], ["Al", "4c", 0, 0.5701, 0.25], ["Al", "8g", 0.2088, 0.7728, 0.25]], "relaxed_in": "r²SCAN", "starting_structure": "a calculated one from the Alexandria database"}, "ground_state": {"method": "r²SCAN", "program": "our DFT code", "energy_above_hull_meV_per_atom": 42, "magnetic_order": "none"}, "notes_on_the_results": {"notes": ["By Löwdin's projections, Al1's p orbital along the axis of Vzz holds 0.86 electrons, and the two across it 0.73 each on average; Al2's p orbital along the axis of Vzz holds 0.67 electrons, and the two across it 0.81 each on average. These counts move charge from anions to cations, so they compare only between sites with like neighbours, and to about 0.03 electron. In our tests an imbalance of under 0.2 electron followed the gradient poorly.", "At Ba and Ni, a coarser mesh of k-points may change the gradient by up to a quarter, or by 0.04 × 10²¹ V/m² where it is small.", "Where the asymmetry is near 1, Vzz's sign and axis say little."]}, "run_times": {"this_property": ["Our DFT code, r²SCAN single point with electric field gradients, 2 runs (12 atoms): 9 s (420 k-points) and 15 s (864 k-points) on 16 vCPUs (AMD EPYC).", "Our DFT code, r²SCAN single point (12 atoms, 420 k-points): 11 s on 16 vCPUs (AMD EPYC).", "Together these used 9.3 vCPU-minutes."]}}